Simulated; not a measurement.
{"formula": "BaNpNbO6", "space_group": "P-31c", "property": "effective masses", "method": {"name": "r²SCAN without spin–orbit coupling or phonons, as the bare bands' conductivity masses, averaged over each edge's carriers at 300 K", "program": "The DFT code and BoltzTraP2 26.3.1"}, "notes": ["A carrier's mass is the harmonic mean over directions.", "The distance to the next band is the least at one k-point, among the states within 0.1 eV of the edge.", "A density-of-states mass is that of one band with both spins which would hold as many carriers.", "The moments are held in their order, which a real crystal may have lost at 300 K. Another order, even of nearly the same energy, can halve or double a heavy mass.", "Values are capped at 50 mₑ. A heavier mass is only rough, and the interpolation's noise can make it far too light.", "In reality an actinide's 5f bands are much changed by spin–orbit coupling and by correlation, which are left out, so the figures for any edge that is made of them are only a rough guide.", "The remaining notes are on the crystal's structure and ground state.", "A partly filled 5f shell has several states in r²SCAN, and a calculation can end in one that is up to 0.1 eV per atom above the lowest, with another gap and another ranking of the magnetic orders.", "The ground state's moments on neptunium are the spins alone, without the orbital moments that spin–orbit coupling brings. The real moments on neptunium, and their order, may be quite different, or they may vanish.", "r²SCAN puts the filled 5f levels of neptunium too high and the empty ones too low, so the real gap may be much wider than r²SCAN's, as it was by 1.5 to 2 eV in our tests of three dioxides.", "The ground state's two gaps alone don't show whether spin–orbit coupling has inverted the bands.", "With spin–orbit coupling a gap in r²SCAN is usually too narrow, unless the bands are inverted, so it needn't be nearer the real one than the gap without.", "r²SCAN can choose the wrong magnetic order, or give one to a crystal that really has none."], "caution": "Some of these results are doubtful; see the notes after them.", "structure": {"cell": {"a": 5.604, "c": 11.134}, "sites": [["Ba", "2b", 0, 0, 0], ["Np", "2c", "1/3", "2/3", 0.25], ["Nb", "2d", "2/3", "1/3", 0.25], ["O", "12i", 0.0178, 0.3935, 0.6502]], "relaxed_in": "r²SCAN", "starting_structure": "a calculated one from the Alexandria database"}, "values": {"electron_mass_mₑ": 5.3, "electron_masses_by_direction_mₑ": {"in the ab plane": 3.6, "along c": "over 50"}, "electron_density_of_states_mass_mₑ": 10, "effective_density_of_conduction_states_at_300_K_per_cm3": 8e+20, "conduction_bottom_at": "M", "distance_to_the_next_conduction_band_of_its_spin_eV": 0.0, "distance_to_the_conduction_bottom_of_the_other_spin_eV": 0.61, "hole_mass_mₑ": 7.8, "hole_masses_by_direction_mₑ": {"in the ab plane": 5.4, "along c": "over 50"}, "hole_density_of_states_mass_mₑ": 4.4, "effective_density_of_valence_states_at_300_K_per_cm3": 2.3e+20, "valence_top_at": "Γ", "distance_to_the_next_valence_band_of_its_spin_eV": 0.0, "distance_to_the_valence_top_of_the_other_spin_eV": 2.0}, "ground_state": {"method": "r²SCAN", "program": "dft", "energy_above_hull_meV_per_atom": 92, "magnetic_order": "ferromagnetic", "kind_of_order_is_decided_in_this_method": false}, "notes_on_the_results": {"notes": ["Spin–orbit coupling, which is left out, takes much of r²SCAN's gap, so the real masses may be far from these, and even several times lighter.", "Electrons, whose edge lies at M: 3.58 mₑ in the ab plane and 300 along c, with a harmonic mean of 5.33. Their density-of-states mass, that of one band with both spins which would hold as many carriers as all their valleys do, is 10.1 mₑ. At the edge's own wavevector, the next band of its spin lies 0.02 eV higher. Among the states within 0.1 eV of the edge, that vertical distance falls to zero. The other spin's edge lies about 0.61 eV higher.", "Holes, whose edge lies at Γ: 5.39 mₑ in the ab plane and 71 along c, with a harmonic mean of 7.79. Their density-of-states mass, that of one band with both spins which would hold as many carriers as all their valleys do, is 4.38 mₑ. At the edge's own wavevector, the next band of its spin lies 0.04 eV lower. Among the states within 0.1 eV of the edge, that vertical distance falls to zero. The other spin's edge lies about 2.00 eV lower.", "The gap of these bands, 0.77 eV, is well under HSE06's, 2.93, so their edges may be other states than the real ones, or have other shapes.", "The remaining notes are on the crystal's structure and ground state.", "The magnetic order is undecided, since the lowest states are too close to rank with confidence."], "on_the_method": {"known_error": "We have no test on magnets or on bands as narrow as its electrons' and holes', whose masses depend strongly on the functional, and whose real carriers often hop as small polarons."}}, "run_times": {"this_property": ["r²SCAN single point with band energies, 4 runs (18 atoms, 196 k-points, spin-polarised): from 20 s (bands at 35 k-points) to 82 s (bands at 320 k-points) on 16 vCPUs, summing to 3.0 min.", "BoltzTraP2, band interpolation and Boltzmann transport (18 atoms, 10 bands, 171 irreducible k-points): 5 s on 4 vCPUs (AMD EPYC).", "Together these used 48 vCPU-minutes."]}}